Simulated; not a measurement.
{"formula": "SrAl2O4", "space_group": "C2", "property": "Seebeck coefficient against doping and temperature", "of": {"carriers": "electrons"}, "method": {"name": "Boltzmann equation at a constant relaxation time, on HSE06's bands with spin–orbit coupling, as our own script fitted them to its levels and r²SCAN's", "program": "The DFT code and BoltzTraP2 26.3.1", "known_error": "In our only tests with gaps over 1 eV in r²SCAN, on three oxides and TiCoSb, whose gaps reach 2.2 eV, it fell short of all 14 measured coefficients, typically by a third. Our checks add no k-points between the lines that a note describes, so a value can occasionally be off by several times what they show, above all where many bands cross near an edge, as in a supercell."}, "notes": ["Each mass is that of one parabolic band with as many electrons and the same conductivity or Seebeck coefficient.", "The values without an axis are for grains of all orientations side by side. In so low a symmetry the axes are the conductivity's principal ones, which are found anew at each doping and temperature.", "While one sign of carrier conducts, the coefficient depends on how the relaxation time changes with energy, and not on its length. The second set of values has scattering in proportion to the density of states, which in doped crystals missed measurements by more, nearly always falling short, and sometimes had the wrong sign.", "The highest power factor is sought among the dopings of 10¹⁷ to 10²¹ per cm³ that give the coefficient the carriers' own sign, and leave the Fermi level within 0.5 eV of the gap.", "Doping only moves the Fermi level in the static crystal's bands, which is crude at 10²¹ per cm³. Phonon drag and polarons are left out, and whether the crystal can be so doped or so heated isn't calculated.", "The remaining notes are on the crystal's structure and ground state.", "The gap in r²SCAN is typically 20 to 30% too narrow, by our tests."], "caution": "Some of these results are doubtful; see the notes after them.", "values": {"net_doping_per_cm3": [1e+18, 1e+19, 1e+20, 1e+21], "seebeck_coefficient_microvolt_per_K": {"300 K": [-385, -196, -60, null], "600 K": [-475, -280, -111, null], "900 K": [-529, -332, -151, null]}, "seebeck_coefficient_with_scattering_by_density_of_states_microvolt_per_K": {"300 K": [-341, -157, -38, null], "600 K": [-429, -236, -77, null], "900 K": [-480, -285, -110, null]}, "seebeck_coefficient_by_axis_microvolt_per_K": {"best conducting": {"300 K": [-385, -196, -60, null], "600 K": [-476, -281, -111, null], "900 K": [-529, -332, -152, null]}, "second": {"300 K": [-385, -196, -60, null], "600 K": [-475, -280, -111, null], "900 K": [-529, -332, -151, null]}, "third": {"300 K": [-385, -196, -60, null], "600 K": [-475, -280, -111, null], "900 K": [-528, -332, -151, null]}}, "conductivity_over_relaxation_time_1e18_per_ohm_m_s": {"300 K": [0.064, 0.64, 6.2, null], "600 K": [0.063, 0.63, 6.1, null], "900 K": [0.061, 0.61, 6.0, null]}, "conductivity_over_relaxation_time_by_axis_1e18_per_ohm_m_s": {"best conducting": {"300 K": [0.067, 0.67, 6.4, null], "600 K": [0.066, 0.66, 6.4, null], "900 K": [0.064, 0.64, 6.3, null]}, "second": {"300 K": [0.064, 0.64, 6.1, null], "600 K": [0.063, 0.63, 6.1, null], "900 K": [0.061, 0.61, 6.0, null]}, "third": {"300 K": [0.062, 0.61, 5.9, null], "600 K": [0.06, 0.6, 5.8, null], "900 K": [0.059, 0.58, 5.7, null]}}, "fermi_level_above_the_conduction_band_bottom_eV": {"300 K": [-0.05, 0.02, 0.17, null], "600 K": [-0.15, -0.03, 0.16, null], "900 K": [-0.28, -0.1, 0.14, null]}, "conductivity_mass_in_electron_masses": {"300 K": [0.44, 0.44, 0.46, null], "600 K": [0.45, 0.45, 0.46, null], "900 K": [0.46, 0.46, 0.47, null]}, "seebeck_mass_in_electron_masses": {"300 K": [0.43, 0.43, 0.44, null], "600 K": [0.43, 0.44, 0.44, null], "900 K": [0.44, 0.44, 0.44, null]}, "highest_power_factor_over_relaxation_time_1e10_W_per_m_K2_s": {"300 K": 2.7, "600 K": 7.6, "900 K": 14}, "doping_at_that_power_factor_per_cm3": {"300 K": 3e+19, "600 K": 7e+19, "900 K": 1e+20}, "seebeck_coefficient_at_that_power_factor_microvolt_per_K": {"300 K": -131, "600 K": -132, "900 K": -133}, "gap_of_these_bands_eV": 5.89}, "structure": {"cell": {"a": 8.974, "b": 5.069, "c": 8.502, "beta": 93.64}, "sites": [["Sr", "4c", 0.0126, 0, 0.2413], ["Al", "4c", 0.1659, 0.4799, 0.5529], ["Al", "4c", 0.1671, 0.5339, 0.9437], ["O", "2a", 0, 0.6722, 0], ["O", "2b", 0, 0.3044, 0.5], ["O", "4c", 0.1667, 0.6128, 0.7434], ["O", "4c", 0.1735, 0.1909, 0.9699], ["O", "4c", 0.1867, 0.7507, 0.4295]], "relaxed_in": "r²SCAN", "starting_structure": "a calculated one from the Materials Project"}, "ground_state": {"method": "r²SCAN", "program": "dft", "energy_above_hull_meV_per_atom": 15, "magnetic_order": "none"}, "notes_on_the_results": {"notes": ["The bands are r²SCAN's, corrected by a fit to HSE06's own levels at 56 k-points. Near the edges the fit misses a point that is left out of it by about 1 meV, on average.", "The bands have a gap of 5.89 eV, against a gap of 4.88 eV in r²SCAN with spin–orbit coupling.", "Within 0.3 eV of their bottom, the conduction bands have minima at Γ (one valley).", "The sums count the calculated bands' states within 1.2 eV of the band edges, with BoltzTraP2's limit on the Fermi function's argument (fd._FD_XMAX) set to 60. For the second set, our script finds the mean squared velocity at each energy in bins of 0.005 meV, on up to eight randomly shifted k-meshes.", "BoltzTraP2 interpolated the bands from 481 k-points that symmetry leaves distinct, and misses further points near the edges by about 1 meV. The crystal's lattice planes lie up to 8.5 Å apart, so each k-point near a band edge was put on a line of 12 across the zone, at right angles to those planes. As a check, the sums were repeated with lines of half as many, and with a Fourier series that is smoother from one line to the next, each time with other random shifts. That changes the given tables of Seebeck coefficients and conductivities by 4% or less, with a coefficient's size taken as at least 86 μV/K and at most 500.", "A null Seebeck coefficient at one doping is where the Fermi level would lie over 0.5 eV beyond the gap, which wasn't calculated.", "The remaining notes are on the crystal's structure and ground state.", "The crystal lies 15 meV per atom above another structure of this formula, a measured one (COD 2002284) in space group P2_1."]}, "run_times": {"this_property": ["r²SCAN+SOC single point with band energies, 4 runs (14 atoms, 48 k-points): from 21 s (bands at 26 k-points) to 82 s (bands at 66 k-points) on 16 vCPUs (Intel Xeon), summing to 2.7 min.", "Gaussian-process model of a hybrid's correction to the bands, 3 runs: 2 to 3 s each on 4 vCPUs (AMD EPYC), summing to 7 s.", "HSE06+SOC single point with band energies, 2 runs (14 atoms, 24 k-points, light settings): 68 s (bands at 20 k-points) and 2.8 min (bands at 25 k-points) on 16 vCPUs.", "r²SCAN+SOC single point with band energies, 3 runs (14 atoms, 48 k-points): from 70 s (bands at 122 k-points) to 77 s (bands at 121 k-points) on 16 vCPUs (Intel Xeon), summing to 3.6 min.", "BoltzTraP2, band interpolation and Boltzmann transport, 3 runs (14 atoms, 24 bands): from 36 s to 51 s (both of those: 481 irreducible k-points) on 4 vCPUs (AMD EPYC), summing to 2.1 min.", "BoltzTraP2, band interpolation and search for valleys (14 atoms, 24 bands, 122 irreducible k-points): 3 s on 4 vCPUs (AMD EPYC).", "Together these used 2.9 vCPU-hours."]}}